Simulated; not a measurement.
{"formula": "SrCaZnSbAs", "space_group": "Cmc2_1", "property": "Seebeck coefficient against doping and temperature", "of": {"carriers": "holes"}, "method": {"name": "Boltzmann equation at a constant relaxation time, on r²SCAN's bands with spin–orbit coupling and without rVV10", "program": "The DFT code and BoltzTraP2 26.3.1", "known_error": "In our tests on 18 doped crystals with gaps under 1 eV in r²SCAN, it missed 76 measured coefficients by 24 μV/K in the median, and nine in ten by under 100. Our checks add no k-points between the lines that a note describes, so a value can occasionally be off by several times what they show, above all where many bands cross near an edge, as in a supercell."}, "notes": ["Each mass is that of one parabolic band with as many holes and the same conductivity or Seebeck coefficient. Those are of the holes alone, and count the undoped crystal's own among them.", "The values without an axis are for grains of all orientations side by side.", "While one sign of carrier conducts, the coefficient depends on how the relaxation time changes with energy, and not on its length. The second set of values has scattering in proportion to the density of states, which in doped crystals missed measurements by more, nearly always falling short, and sometimes had the wrong sign.", "Doping only moves the Fermi level in the static crystal's bands, which is crude at 10²¹ per cm³. Phonon drag and polarons are left out, and whether the crystal can be so doped or so heated isn't calculated.", "The remaining notes are on the crystal's structure and ground state.", "Without spin–orbit coupling, a narrow gap in r²SCAN+rVV10 of a compound of Sb, Te, Hg or Tl can be too wide as well as too narrow.", "With spin–orbit coupling a gap in r²SCAN+rVV10 is usually too narrow, so it needn't be nearer the real one than the gap without."], "caution": "Some of these results are doubtful; see the notes after them.", "values": {"net_doping_per_cm3": [1e+18, 1e+19, 1e+20, 1e+21], "seebeck_coefficient_microvolt_per_K": {"300 K": [328, 156, 70, null], "600 K": [452, 267, 126, null], "900 K": [261, 335, 173, null]}, "seebeck_coefficient_with_scattering_by_density_of_states_microvolt_per_K": {"300 K": [261, 89, 25, null], "600 K": [361, 175, 53, null], "900 K": [251, 235, 85, null]}, "seebeck_coefficient_by_axis_microvolt_per_K": {"a": {"300 K": [322, 148, 63, null], "600 K": [437, 254, 120, null], "900 K": [137, 321, 169, null]}, "b": {"300 K": [344, 173, 74, null], "600 K": [471, 283, 129, null], "900 K": [406, 345, 172, null]}, "c": {"300 K": [327, 158, 74, null], "600 K": [459, 274, 132, null], "900 K": [372, 345, 180, null]}}, "conductivity_over_relaxation_time_1e18_per_ohm_m_s": {"300 K": [0.096, 0.87, 6.6, null], "600 K": [0.078, 0.74, 6.3, null], "900 K": [0.11, 0.66, 5.8, null]}, "conductivity_over_relaxation_time_by_axis_1e18_per_ohm_m_s": {"a": {"300 K": [0.15, 1.3, 8.1, null], "600 K": [0.11, 1.0, 7.8, null], "900 K": [0.17, 0.86, 7.2, null]}, "b": {"300 K": [0.06, 0.58, 5.4, null], "600 K": [0.056, 0.55, 5.1, null], "900 K": [0.075, 0.51, 4.7, null]}, "c": {"300 K": [0.084, 0.75, 6.1, null], "600 K": [0.069, 0.66, 5.9, null], "900 K": [0.094, 0.61, 5.6, null]}}, "undoped_seebeck_coefficient_microvolt_per_K": {"300 K": 60, "600 K": -21, "900 K": -30}, "undoped_seebeck_coefficient_with_scattering_by_density_of_states_microvolt_per_K": {"300 K": 504, "600 K": 152, "900 K": 48}, "undoped_seebeck_coefficient_by_axis_microvolt_per_K": {"a": {"300 K": -192, "600 K": -198, "900 K": -178}, "b": {"300 K": 461, "600 K": 286, "900 K": 234}, "c": {"300 K": 472, "600 K": 225, "900 K": 157}}, "undoped_conductivity_over_relaxation_time_1e18_per_ohm_m_s": {"300 K": 5.2e-06, "600 K": 0.0065, "900 K": 0.094}, "undoped_conductivity_over_relaxation_time_by_axis_1e18_per_ohm_m_s": {"a": {"300 K": 9.6e-06, "600 K": 0.012, "900 K": 0.17}, "b": {"300 K": 2.5e-06, "600 K": 0.0033, "900 K": 0.049}, "c": {"300 K": 3.5e-06, "600 K": 0.0043, "900 K": 0.064}}, "undoped_carriers_of_each_sign_per_cm3": {"300 K": 29000000000000.0, "600 K": 4.2e+16, "900 K": 6.8e+17}, "fermi_level_below_the_valence_band_top_eV": {"300 K": [-0.03, 0.04, 0.19, null], "600 K": [-0.13, -0.01, 0.17, null], "900 K": [-0.24, -0.08, 0.14, null]}, "conductivity_mass_in_electron_masses": {"300 K": [0.29, 0.33, 0.43, null], "600 K": [0.36, 0.38, 0.45, null], "900 K": [0.42, 0.43, 0.48, null]}, "seebeck_mass_in_electron_masses": {"300 K": [0.27, 0.3, 0.51, null], "600 K": [0.37, 0.39, 0.52, null], "900 K": [0.46, 0.47, 0.54, null]}, "highest_power_factor_over_relaxation_time_1e10_W_per_m_K2_s": {"300 K": 3.2, "600 K": 10, "900 K": 19}, "doping_at_that_power_factor_per_cm3": {"300 K": 1e+20, "600 K": 2e+20, "900 K": 2e+20}, "seebeck_coefficient_at_that_power_factor_microvolt_per_K": {"300 K": 66, "600 K": 106, "900 K": 125}, "with_a_coefficient_of_at_least_100_microvolt_per_K": {"highest_power_factor_over_relaxation_time_1e10_W_per_m_K2_s": {"300 K": 2.5}, "doping_at_that_power_factor_per_cm3": {"300 K": 3e+19}, "seebeck_coefficient_at_that_power_factor_microvolt_per_K": {"300 K": 101}}, "gap_of_these_bands_eV": 0.63}, "structure": {"cell": {"a": 4.406, "b": 17.424, "c": 6.981}, "sites": [["Sr", "4a", 0, 0.1928, 0], ["Ca", "4a", 0, 0.0167, 0.2731], ["Zn", "4a", 0, 0.4113, 0.1219], ["Sb", "4a", 0, 0.165, 0.516], ["As", "4a", 0, 0.4427, 0.4902]], "relaxed_in": "r²SCAN+rVV10", "starting_structure": "a calculated one from the Open Quantum Materials Database"}, "ground_state": {"method": "r²SCAN+rVV10", "program": "dft", "energy_above_hull_meV_per_atom": 0, "magnetic_order": "none"}, "notes_on_the_results": {"notes": ["The undoped crystal's own electrons and holes change the coefficient by 10 μV/K or more up to 10¹⁸ per cm³ at 900 K, and the second set's often at heavier doping and lower temperature too. Those values hang on the gap, and on giving electrons and holes the same relaxation time. r²SCAN usually makes a gap too narrow. HSE06 gives these bands a gap of 0.83 eV.", "The bands have a gap of 0.63 eV, against a gap of 0.76 eV without spin–orbit coupling.", "Within 0.3 eV of their top, the valence bands have maxima at Γ (one valley) and at Γ (one valley, 0.14 eV lower).", "The sums count the calculated bands' states within 1.2 eV of the band edges, with BoltzTraP2's limit on the Fermi function's argument (fd._FD_XMAX) set to 60. For the second set, our script finds the mean squared velocity at each energy in bins of 0.005 meV, on up to eight randomly shifted k-meshes.", "BoltzTraP2 interpolated the bands from 422 k-points that symmetry leaves distinct, and misses further points near the edges by about 1 meV. The crystal's lattice planes lie up to 8.7 Å apart, so each k-point near a band edge was put on a line of 12 across the zone, at right angles to those planes. As a check, the sums were repeated with lines of half as many, and with a Fourier series that is smoother from one line to the next, each time with other random shifts. That changes the given tables of Seebeck coefficients and conductivities by 2% or less, with a coefficient's size taken as at least 86 μV/K and at most 500.", "The undoped values hang on the gap, and the coefficient above all on the assumption that electrons and holes have the same relaxation time. At 600 and 900 K the two sets disagree even in its sign, so the bands alone don't settle it. At 300 and 600 K they hold only for a perfect crystal, since a real one's defects can outnumber so few carriers.", "A null Seebeck coefficient at one doping is where the Fermi level would lie over 0.5 eV beyond the gap, which wasn't calculated.", "The highest power factor is sought among the dopings of 10¹⁷ to 10²¹ per cm³ that give the coefficient the carriers' own sign, and leave the Fermi level within 0.5 eV of the gap. At 300 K its coefficient is under 100 μV/K in size, so the carriers' own conduction of heat would leave a poor thermoelectric."]}, "run_times": {"this_property": ["r²SCAN single point, 2 runs (10 atoms): 15 s (40 k-points) and 28 s (162 k-points) on 4 vCPUs (AMD EPYC).", "r²SCAN single point with band energies (10 atoms, 120 k-points, bands at 119 k-points): 20 s on 16 vCPUs (AMD EPYC).", "r²SCAN single point with band energies, 2 runs (10 atoms, 120 k-points): 27 s (bands at 17 k-points) and 29 s (bands at 15 k-points) on 4 vCPUs (AMD EPYC).", "r²SCAN+SOC single point with band energies, 4 runs (10 atoms, 80 k-points): from 27 s (bands at 85 k-points) to 68 s (bands at 75 k-points) on 16 vCPUs, summing to 2.5 min.", "r²SCAN+SOC single point with band energies (10 atoms, 80 k-points, bands at 238 k-points): 5.2 min on 16 vCPUs (Intel Xeon).", "BoltzTraP2, band interpolation and Boltzmann transport, 3 runs (10 atoms, 14 bands): from 27 s (422 irreducible k-points) to 38 s (332 irreducible k-points) on 4 vCPUs (AMD EPYC), summing to 1.7 min.", "BoltzTraP2, band interpolation and search for valleys (10 atoms, 14 bands, 190 irreducible k-points): 6 s on 4 vCPUs (AMD EPYC).", "Together these used 2.4 vCPU-hours."]}}